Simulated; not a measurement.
{"fragment": "Pt(PF3)2", "formula": "PtP2F6", "face": "Pt(111)", "about": "Part of a network of reactions for the thermal atomic layer deposition of Pt on itself. The slab was cut from the crystal at rev-vdW-DF2's lattice (a = 3.954 Å), and is 6.8 Å thick, with its lowest 50% of atoms held. In rev-vdW-DF2's tests of this slab with Cl, CO and an adatom, a finer k-mesh than the energies' moved an energy of adsorption by up to 0.02 eV (1.5%), a wider cell (where the site was the same) by 0.03 eV (1.7%), and more held layers by 0.04 eV (2.7%), where the percentages are of those energies' mean size.", "method": "Plane-wave PAW DFT. rev-vdW-DF2 made the structures and vibrations, from starts that learned potentials proposed, and r²SCAN+rVV10, optB88-vdW and RPBE are single points on those structures. optB88-vdW is close kin to rev-vdW-DF2, so their agreement shows little, and RPBE has no dispersion, so it binds large fragments too weakly. A star marks what is adsorbed. Each fragment is alone in its cell on a clean face, where a film that grows is crowded and rough. Energies are electronic, with no zero-point energy unless they say so. The slab is Pt76, with its lowest 38 atoms held, in a cell of 1.29 nm² by 25 Å, with a dipole correction. Its k-mesh is 2×2 shifted for structures and 3×3 shifted for energies, which are extrapolated from a Gaussian smearing of 0.2 eV. Each energy had a search for lower electronic states. rev-vdW-DF2's also tested for a magnet, and the other methods have spin only where it found one. Free molecules and solids were relaxed in rev-vdW-DF2 too, in cells and meshes of their own, and each method has one cutoff for them and the slab. Atoms count as bonded within 1.22 times the sum of their covalent radii plus 0.1 Å, and hollows of different stacking aren't told apart. Wavenumbers are with the slab held still, so by the reduced mass the stretch of a bond to one of its atoms is too low, by up to about half where that atom is much the lighter.", "search": "The learned potential PET-MAD relaxed 112 starts, which were made by docking it at random sites. It then tried 96 changes to the lowest. Another learned potential relaxed 144 more starts. DFT relaxed 5 of the proposed structures.", "known_errors": ["Against 9 binding energies of H, O and small molecules on Ru, Rh and Ir, derived from measurements, the mean absolute error was 0.33 eV (29% of the mean size) in rev-vdW-DF2, 0.49 (43%) in r²SCAN+rVV10, 0.33 (29%) in optB88-vdW and 0.29 (25%) in RPBE. In rev-vdW-DF2, all of them were too strong. RPBE's error is mostly that of NH₃ and two alkanes, which it binds too weakly or not at all. In rev-vdW-DF2, 7 differences between them of over 0.2 eV (0.61 on average) were 25% off, and 100% had the right sign. So rev-vdW-DF2 missed our pass mark (0.2 eV and 25%, with differences under 50% off and 85% right in sign). Trends between faces are barely tested. No measured case had a halogen, a precursor or a large ligand, or was on Mo or a compound.", "In all 26 whole reactions that were checked against tabulated enthalpies (of metal halides, carbonyls and RuO₄), all four methods put the way from the gaseous precursor to the film too far uphill, by a mean 1.6 to 1.9 eV a molecule (47% to 57% of the mean size). Their spread doesn't show this error, and how it's shared among the steps is unknown.", "A random 75 early fragments were searched again, about three times as hard and from another seed. In rev-vdW-DF2 that found a state over 0.1 eV lower (3% of a mean formation energy) in 6 of them, by at most 0.8 eV. The larger ones among them had had about 50 to 65 starts on PET-MAD, where later ones have 112."], "first_starts_that_became_something_else_on_PET-MAD": {"Pt(PF2)(PF3)* + F*": 16, "Pt(PF3)* + PF3*": 7, "Pt(PF2)F(PF3)*": 4, "Pt(PF3)* + PF2* + F*": 2, "others": 2}, "formation_energy_eV": {"reaction": "Pt(solid) + 6 HF(g) + 2 PH3(g) → Pt(PF3)2* + 6 H2(g)", "rev-vdW-DF2": -5.29, "r²SCAN+rVV10": -6.1, "optB88-vdW": -5.63, "RPBE": -3.66, "range": "2.44 eV, 47% of their mean size (0.81 eV without RPBE)", "signs": "agree"}, "in_rev-vdW-DF2": {"bonded": "Pt to 3 Pt", "bonds_to_the_slab_Å": {"Pt1–Pt(s)": [2.59, 2.59, 2.93]}, "own_bonds_Å": {"Pt1–P3": 2.2, "F2–P3": 1.57, "P3–F4": 1.57, "P3–F5": 1.57, "Pt1–P7": 2.2, "F6–P7": 1.57, "P7–F8": 1.57, "P7–F9": 1.57}, "bader_charge_e": 0.21, "bader_charges_e": {"Pt1": -0.17, "F2": -0.79, "P3": 2.56, "F4": -0.79, "F5": -0.79, "F6": -0.79, "P7": 2.56, "F8": -0.79, "F9": -0.79}, "work_function_eV": {"clean": 5.95, "with_it": 5.58}, "d_band_centre_of_the_bonded_atoms_when_clean_eV": -2.18, "largest_move_of_a_slab_atom_Å": 0.09, "wavenumbers_cm-1": "18 19 31 34 39 55 68 73 115 176 181 203 204 233 245 340 349 352 357 483 504 813 839 847 858 860 870", "structure_Å": "Pt1 0.00 0.00 2.11; F2 1.65 -2.54 3.32; P3 0.32 -1.72 3.45; F4 -0.72 -2.89 3.44; F5 0.37 -1.46 5.00; F6 -1.41 2.61 3.44; P7 -0.11 1.74 3.45; F8 0.00 1.50 5.00; F9 0.97 2.87 3.32; Pt(s) 2.07 0.24 0.05; Pt(s) -0.17 -1.51 0.02; Pt(s) -0.52 1.44 0.02"}, "doubts": ["Some of these results are doubtful; see the notes after them."], "notes_on_the_results": {"doubts": ["In DFT 2 of its 5 starts didn't stay whole, and the lowest of those became Pt(PF3)* + PF3*, so this minimum may be a high and short-lived one, whose energy is no guide to how strongly the face binds it."]}, "run_times": ["a search for a fragment's poses with the learned potential PET-MAD (85 atoms): 1,143 s on 16 vCPUs (Intel Xeon).", "relaxations with a learned potential, and not DFT (85 atoms): 25 s on one shared H100.", "rev-vdW-DF2 relaxation of a slab, 6 runs (76 to 85 atoms): 85 to 1,377 s each on 16 vCPUs (AMD EPYC, Intel Xeon).", "rev-vdW-DF2 single point on a slab, with a search for lower electronic states, 3 runs (76 to 85 atoms): 26 to 1,563 s each on 16 vCPUs (AMD EPYC, Intel Xeon).", "r²SCAN+rVV10 single point on a slab, with a search for lower electronic states, 2 runs (76 to 85 atoms): 201 to 422 s each on 16 vCPUs (AMD EPYC, Intel Xeon).", "optB88-vdW single point on a slab, with a search for lower electronic states, 2 runs (76 to 85 atoms): 106 to 260 s each on 16 vCPUs (AMD EPYC, Intel Xeon).", "RPBE single point on a slab, with a search for lower electronic states, 2 runs (76 to 85 atoms): 88 to 93 s each on 16 vCPUs (AMD EPYC, Intel Xeon).", "rev-vdW-DF2 force constants of an adsorbate by finite differences in the DFT code, 2 runs (85 atoms): 1,131 to 1,629 s each on 16 vCPUs (Intel Xeon)."]}